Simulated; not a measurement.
{"fragment": "HBr", "formula": "HBr", "covered_by": "Br*, 12 in the cell, or 8.6 a nm²", "face": "Al₃Ti(110)", "about": "Part of a network of reactions for the thermal atomic layer deposition of Al3Ti on itself. The slab was cut from the crystal at rev-vdW-DF2's lattice (a = 3.833, c = 8.610 Å), and is 8.1 Å thick, with its lowest 57% of atoms held and Al outermost. In rev-vdW-DF2 it had the lowest surface energy of 23 endings of 9 low-index faces that aren't polar, each in its smallest cell, at chemical potentials midway between those of the film's equilibria with its two neighbouring solids. In rev-vdW-DF2's tests of this slab with Cl, CO and an adatom, a finer k-mesh than the energies' moved an energy of adsorption by up to 0.03 eV (1.9%), a wider cell (where the site was the same) by 0.007 eV (0.5%), and more held layers by 0.07 eV (4.5%), where the percentages are of those energies' mean size.", "method": "Plane-wave PAW DFT in our DFT code. rev-vdW-DF2 made the structures and vibrations, from starts that learned potentials proposed, and r²SCAN+rVV10, optB88-vdW and RPBE are single points on those structures. optB88-vdW is close kin to rev-vdW-DF2, so their agreement shows little. RPBE has no dispersion, so it binds large fragments too weakly, to the slab and to each other. A star marks what is adsorbed. Energies are electronic, with no zero-point energy unless they say so. PET-MAD ran with D3 dispersion. The slab is Al66Ti18, with its lowest 48 atoms held, in a cell of 1.40 nm² by 27.5 Å, with a dipole correction. Its k-mesh is 2×2 shifted for structures and 3×3 shifted for energies, which are extrapolated from a Gaussian smearing of 0.2 eV. Each energy had a search for lower electronic states. rev-vdW-DF2's also tested for a magnet, and the other methods have spin only where it found one. In a bond or a structure the slab's atoms are marked (s) and the layer's (l), and z is from the slab's highest atom under the layer alone. Atoms count as bonded within 1.22 times the sum of their covalent radii plus 0.1 Å, and hollows of different stacking aren't told apart. Wavenumbers are with the slab held still, so by the reduced mass the stretch of a bond to one of its atoms is too low, by up to about half where that atom is much the lighter. The layer is held still too, so the stretch of a heavy atom's bond to one of its light atoms can be several times too low. The layer's copies are spectators, and whatever the equation names is added to them. Every structure has that same count, which stay whole on the slab but are arranged anew, and its energy is taken against the layer alone, as its own search arranged it, which needn't be the lowest way. What is added can squeeze the spectators into the rest of a small cell, which can cost more than on a wide face at this coverage. Only a metal atom that is added, bare or in a complex, may bond to spectators, and not if one of its ligands is their like. Any other bond to one counts as another species, and so as another step. Whether such a layer would form, or last at a process's temperature, isn't tested here.", "the_layer_alone_in_rev-vdW-DF2": {"copies_by_their_bonds": {"Br to 2 Al and 1 Ti": 5, "Br to 1 Al": 4, "Br to 2 Al": 3}, "it_rebuilds_the_face": "It moves atoms of the slab by up to about 1.6 Å."}, "known_errors": ["Against 9 binding energies of H, O and small molecules on Ru, Rh and Ir, derived from measurements, the mean absolute error was 0.33 eV (29% of the mean size) in rev-vdW-DF2, 0.49 (43%) in r²SCAN+rVV10, 0.33 (29%) in optB88-vdW and 0.29 (25%) in RPBE. In rev-vdW-DF2, all of them were too strong. RPBE's error is mostly that of NH₃ and two alkanes, which it binds too weakly or not at all. In rev-vdW-DF2, 7 differences between them of over 0.2 eV (0.61 on average) were 25% off, and 100% had the right sign. So rev-vdW-DF2 missed our pass mark (0.2 eV and 25%, with differences under 50% off and 85% right in sign). Trends between faces are barely tested. No measured case had a halogen, a precursor or a large ligand, or was on Mo or a compound.", "That check is of clean faces. Among spectators only two values were checked, water's binding among O on Ru and CO's barrier to burning among O on Rh (with 0.44 of a layer, against the measured 0.5), and the mean absolute error was 0.18 eV (20% of the mean size) in rev-vdW-DF2, 0.33 (37%) in r²SCAN+rVV10, 0.18 (21%) in optB88-vdW and 0.27 (30%) in RPBE. These are too few for a pass.", "A lower arrangement may exist. A fragment that is no step's reactant has seldom had such a start.", "Of 161 random states and tops on covered faces, a search twice as long from another seed found one lower by over 0.1 eV for 29 (18%), by 1.12 eV at most, and only a higher one for 25. It found one for 1 of the 2 that had none.", "In 14 random cases with no spin in the narrower cells, VASP's r²SCAN+rVV10 gave the saddles' heights over their two ends within 0.008 eV of this program's on average (1.0% of their mean size), and 0.04 eV at worst."], "search": "The learned potential PET-MAD relaxed 124 starts, and then 64 changes to the lowest. Some were set aside, as one of the slab's atoms left its site (19 starts); it broke up (12 starts); a spectator rose out of contact with the slab (6 starts); it bonded to a spectator (2 starts). Another learned potential relaxed the lowest again. DFT relaxed 4 of the proposed structures.", "reaction": "HBr(g) → HBr*", "its_energy_eV": {"covered": {"rev-vdW-DF2": -0.24, "r²SCAN+rVV10": -0.26, "optB88-vdW": -0.29, "RPBE": 0.04, "range": "0.33 eV, 159% of their mean size (0.05 eV without RPBE)", "signs": "differ, but only by RPBE's"}, "clean": {"rev-vdW-DF2": -0.28, "r²SCAN+rVV10": -0.26, "optB88-vdW": -0.31, "RPBE": -0.01}}, "rise_from_the_clean_face_eV": {"rev-vdW-DF2": 0.04, "r²SCAN+rVV10": 0.0, "optB88-vdW": 0.02, "RPBE": 0.06, "range": "0.06 eV, of values near zero (0.04 eV without RPBE)", "signs": "too near zero to tell"}, "in_rev-vdW-DF2": {"bonded": "it lies clear of the slab", "bonded_on_the_clean_face": "no bond to the slab", "bonds_to_the_slab_Å": "none, and the nearest contact is 4.24 Å", "own_bonds_Å": {"Br1–H2": 1.45}, "bader_charge_e": -0.03, "bader_charges_e": {"Br1": -0.18, "H2": 0.15}, "work_function_eV": {"the_layer_alone": 5.19, "with_it": 5.39}, "wavenumbers_cm-1": "20 31 44 271 302 2316", "to_the_nearest_spectators_Å": ["H2–Br(l) 2.45", "Br1–Br(l) 3.83", "Br1–Br(l) 3.96"], "structure_Å": "Br1 0.00 0.00 4.07; H2 0.45 0.89 3.01; Br(l) 1.46 2.55 1.52; Br(l) -2.27 -1.51 1.37; Br(l) 2.47 -1.25 1.24"}, "notes_on_the_results": {"doubts": ["HBr*, with the layer, moves an atom of the slab by about 1.72 Å, so it doesn't simply lie on the face as that was cut."]}, "run_times": ["a search for a fragment's layers with the learned potential PET-MAD (102 atoms): 3,345 s on 16 vCPUs (AMD EPYC).", "anneals by molecular dynamics, and relaxations with a learned potential, and not DFT (96 atoms): 150 s on one shared H100.", "relaxations with a learned potential, and not DFT, 2 runs (96 to 98 atoms): 1 s each on one shared H100.", "rev-vdW-DF2 relaxation of a slab in our DFT code, 9 runs (96 to 98 atoms): 72 to 315 s each on 16 vCPUs (AMD EPYC, Intel Xeon).", "rev-vdW-DF2 single point on a slab in our DFT code, with a search for lower electronic states, 6 runs (96 to 98 atoms): 21 to 531 s each on 16 vCPUs (AMD EPYC, Intel Xeon).", "a search for a fragment's poses with the learned potential PET-MAD (86 atoms): 81 s on 16 vCPUs (AMD EPYC).", "a search for a fragment's poses among spectators with the learned potential PET-MAD (98 atoms): 615 s on 16 vCPUs (AMD EPYC).", "r²SCAN+rVV10 single point on a slab in our DFT code, with a search for lower electronic states, 3 runs (96 to 98 atoms): 113 to 417 s each on 16 vCPUs (AMD EPYC, Intel Xeon).", "optB88-vdW single point on a slab in our DFT code, with a search for lower electronic states, 3 runs (96 to 98 atoms): 38 to 78 s each on 16 vCPUs (AMD EPYC, Intel Xeon).", "RPBE single point on a slab in our DFT code, with a search for lower electronic states, 3 runs (96 to 98 atoms): 28 to 30 s each on 16 vCPUs (AMD EPYC).", "rev-vdW-DF2 force constants of an adsorbate by finite differences in our DFT code (98 atoms): 313 s on 16 vCPUs (Intel Xeon)."]}